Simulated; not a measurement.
{"formula": "Li2HgGeSe4", "space_group": "I-42m", "property": "lattice thermal conductivity", "of": {"temperature_K": 300}, "method": {"name": "the phonons' Boltzmann equation with three-phonon, four-phonon and isotope scattering, and wave-like tunnelling between branches, on forces from r²SCAN+rVV10", "program": "The DFT code, phono3py 4.13 and FourPhonon 1.3, with our own scripts for the force constants", "known_error": "In our test of r²SCAN near 300 K on 44 crystals that are bonded in three dimensions, it lay typically 13% above single crystals' measured values and 50% above polycrystals', and one in ten was off by a factor of 2."}, "notes": ["The crystal is taken as perfectly ordered, and any mixing of its elements on one kind of site, as in a solid solution, would usually lower the conductivity, and greatly if their masses differ widely.", "The conductivity is a mean over directions, for the perfect lattice as it is at 0 K, whether or not that survives to this temperature.", "The force constants were fitted to the forces in 140 randomly displaced supercells, with Born charges found by perturbation theory with r²SCAN.", "The strongest bonds set the cubic forces' share, which says little of a loosely held atom.", "The carriers' medians are weighted by the heat that each mode carries, and that of the free path needn't be the product of the other two. These medians follow whichever modes still carry the heat, so more scattering can raise them.", "Branches are counted from the lowest at each wavevector.", "The phonons' mesh has 1,210 wavevectors, and a listed mode's share of the heat is that of all its equivalent wavevectors together. The modes nearest Γ also stand for the longer waves that the mesh misses, so their shares, and those of the lowest frequencies, depend on the mesh. The four-phonon rates are sampled at random, so the lifetime and share of a mode that is scattered mostly that way can be far off.", "Tunnelling between branches is in the conductivity, and is left out of the shares of the heat and of the medians.", "Wavevectors q are in the reciprocal axes of the conventional cell.", "The values leave out spin–orbit coupling.", "The remaining notes are on the crystal's structure and ground state.", "The gap in r²SCAN+rVV10 is typically 20 to 30% too narrow, by our tests.", "With spin–orbit coupling a gap in r²SCAN+rVV10 is usually too narrow, so it needn't be nearer the real one than the gap without."], "values": {"conductivity_W_per_m_K": 1.7, "conductivity_by_axis_W_per_m_K": {"a": 1.9, "b": 1.9, "c": 1.3}, "isotopically_pure_conductivity_W_per_m_K": 1.8, "conductivity_in_100_nm_grains_W_per_m_K": 1.2, "conductivity_by_axis_within_one_100_nm_grain_W_per_m_K": {"a": 1.4, "b": 1.4, "c": 0.83}, "frequency_below_which_heat_is_carried_in_100_nm_grains_cm-1": {"50%": 51, "90%": 112}, "percent_of_heat_by_the_lowest_three_branches_in_100_nm_grains": 45, "lattice_thermal_diffusivity_mm2_per_s": 1.1, "isochoric_heat_capacity_MJ_per_m3_K": 1.56, "heat_carriers": {"median_free_path_nm": 12, "median_speed_km_per_s": 1.4, "median_lifetime_ps": 11, "percent_of_heat_capacity_that_carries_half_the_heat": 1.4}, "frequency_below_which_heat_is_carried_cm-1": {"50%": 30, "90%": 99}, "percent_of_heat_by_frequency_cm-1": {"0 to 20": 36, "20 to 40": 22, "40 to 60": 11, "60 to 80": 12, "80 to 100": 9, "100 to 120": 5, "over 120": 5}, "percent_of_heat_by_branch": {"1": 21, "2": 19, "3": 20, "4": 4, "5": 4, "6": 9, "7 to 24": 22}, "modes_that_carry_the_most_heat": [{"branch": 1, "at": "q = (1/11, 0, 0)", "equivalent_wavevectors": 4, "frequency_cm-1": 9, "speed_km_per_s": 1.7, "lifetime_ps": 290, "percent_of_heat": 6.5}, {"branch": 3, "at": "q = (1/11, 0, 0)", "equivalent_wavevectors": 4, "frequency_cm-1": 17, "speed_km_per_s": 3.2, "lifetime_ps": 74, "percent_of_heat": 5.6}, {"branch": 3, "at": "q = (0, 0, 1/5)", "equivalent_wavevectors": 2, "frequency_cm-1": 17, "speed_km_per_s": 2.6, "lifetime_ps": 120, "percent_of_heat": 3.5}, {"branch": 3, "at": "q = (1/11, 0, 1/5)", "equivalent_wavevectors": 8, "frequency_cm-1": 24, "speed_km_per_s": 2.4, "lifetime_ps": 33, "percent_of_heat": 2.7}, {"branch": 1, "at": "q = (1/11, 0, 1/5)", "equivalent_wavevectors": 8, "frequency_cm-1": 11, "speed_km_per_s": 1.3, "lifetime_ps": 110, "percent_of_heat": 2.6}, {"branch": 2, "at": "q = (1/11, 0, 1/5)", "equivalent_wavevectors": 8, "frequency_cm-1": 17, "speed_km_per_s": 1.9, "lifetime_ps": 45, "percent_of_heat": 2.4}, {"branch": 3, "at": "q = (1/11, 1/11, 0)", "equivalent_wavevectors": 4, "frequency_cm-1": 26, "speed_km_per_s": 3.2, "lifetime_ps": 33, "percent_of_heat": 2.2}, {"branch": 2, "at": "q = (0, 0, 1/5)", "equivalent_wavevectors": 2, "frequency_cm-1": 10, "speed_km_per_s": 1.6, "lifetime_ps": 190, "percent_of_heat": 2.1}], "heat_capacity_weighted_anharmonic_linewidth_percent_of_frequency": 2.9, "cubic_forces_at_classical_thermal_displacements_percent_of_harmonic": 23, "four_phonon_percent_of_heat_carrying_phonons_scattering": 28, "tunnelling_percent_of_conductivity": 5}, "structure": {"cell": {"a": 5.803, "c": 11.484}, "sites": [["Li", "4d", 0, 0.5, 0.25], ["Hg", "2a", 0, 0, 0], ["Ge", "2b", 0, 0, 0.5], ["Se", "8i", 0.2258, 0.2258, 0.3725]], "relaxed_in": "r²SCAN+rVV10", "starting_structure": "a calculated one, made by putting other elements into a structure from the Materials Project or the Crystallography Open Database and relaxing it with the learned potential PET-OMat"}, "ground_state": {"method": "r²SCAN+rVV10", "program": "dft", "energy_above_hull_meV_per_atom": 0, "magnetic_order": "none"}, "notes_on_the_results": {"notes": ["The conductivity would be 40% higher without four-phonon scattering, and 1% lower in the relaxation-time approximation.", "Our own correction for the longest sound waves, which phono3py's mesh samples poorly, gives 13% of the conductivity.", "The grains' walls are taken to scatter every phonon. The conductivity in grains includes 0.09 W/(m K) of tunnelling, which was calculated again with the walls' scattering added to the modes' widths. The values by axis within one grain include tunnelling.", "Tunnelling isn't calculated again for the mean values without four-phonon scattering and with one isotope of each element, but is held at 0.09 W/(m K).", "By the fitted force constants, the lowest optical mode at Γ is 39 cm⁻¹, moving the atoms mostly perpendicular to c, with 53% of its kinetic energy on Se and 42% on Hg; and the lowest mode of the waves that double the cell, at q = (1/2, 0, 1/2), is 25 cm⁻¹, moving the atoms mostly along c, with 76% of its kinetic energy on Hg and 23% on Se. Under 40 cm⁻¹ the fit can be off by tens of cm⁻¹, and can hide a weak instability. A mode can be low because its atoms are heavy, so these shares needn't show which atom is held most loosely.", "A separate calculation of its harmonic spectrum, by frozen waves, found no imaginary mode at its own wavevectors."]}, "run_times": {"this_property": ["Drawing of randomly displaced supercells: 2 s on 4 vCPUs (Intel Xeon).", "r²SCAN+rVV10 single point, 116 runs: from 4 s (32 atoms, 2×2×2 k-mesh) to 33 s (40 atoms, 9 k-points) on 16 vCPUs, summing to 30 min.", "r²SCAN+rVV10 single point, 28 runs (24 atoms): from 25 s (9 k-points) to 34 s (12 k-points) on 4 vCPUs (Intel Xeon), summing to 14 min.", "r²SCAN DFPT permittivity and Born charges with their ground state (8 atoms, 147 k-points, 9×9×9 k-mesh for the density and further k-points of its own for the field's response): 1.7 min on 16 vCPUs (Intel Xeon).", "phono3py and FourPhonon, phonon Boltzmann transport with three-phonon scattering and randomly sampled four-phonon processes, after a fit of force constants to given forces (8 atoms, 1,210 three-phonon q-points): 3.0 min on 16 vCPUs (AMD EPYC).", "Together these used 10 vCPU-hours."]}}